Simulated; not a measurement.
{"formula": "La8GeAs3Se4", "space_group": "R-3m", "property": "electric field gradients and quadrupole couplings", "method": {"name": "r²SCAN+rVV10", "program": "dft", "known_error": "In our tests on 74 crystals, 83 quadrupole couplings of various elements lay typically 10% from the measured ones, and within 25% four times in five, though small ones can be far off."}, "notes": ["The gradients are for atoms at rest. Vzz is the tensor's principal value of largest size. A coupling is the size of eQVzz/h, for the isotope's tabulated quadrupole moment Q (Stone, IAEA, INDC(NDS)-0833, 2021). A site's number counts its element's sites in the structure's order."], "caution": "Some of these results are doubtful; see the notes after them.", "structure": {"cell": {"a": 8.691, "c": 21.285}, "sites": [["La", "6c", 0, 0, 0.253], ["La", "18h", 0.1658, 0.8342, 0.0803], ["Ge", "3a", 0, 0, 0], ["As", "9e", 0.5, 0, 0], ["Se", "3b", 0, 0, 0.5], ["Se", "9d", 0.5, 0, 0.5]], "relaxed_in": "r²SCAN+rVV10", "starting_structure": "a calculated one from the Alexandria database"}, "values": {"sites": {"La1": {"Vzz_1e21_V_per_m2": 0.47, "asymmetry": 0.0, "isotope": "139La", "quadrupole_coupling_size_MHz": 2.32, "highest_NQR_line_MHz": 0.497}, "La2": {"Vzz_1e21_V_per_m2": -1.98, "asymmetry": 0.24, "isotope": "139La", "quadrupole_coupling_size_MHz": 9.86, "highest_NQR_line_MHz": 2.1}, "Ge": {"Vzz_1e21_V_per_m2": 0.78, "asymmetry": 0.0, "isotope": "73Ge", "quadrupole_coupling_size_MHz": 3.7, "highest_NQR_line_MHz": 0.616}, "As": {"Vzz_1e21_V_per_m2": 1.33, "asymmetry": 0.62, "Vzz_axis": "along c", "isotope": "75As", "quadrupole_coupling_size_MHz": 10.0, "highest_NQR_line_MHz": 5.32}, "Se1": {"Vzz_1e21_V_per_m2": -1.23, "asymmetry": 0.0}, "Se2": {"Vzz_1e21_V_per_m2": -1.75, "asymmetry": 0.15}}}, "ground_state": {"method": "r²SCAN+rVV10", "program": "dft", "energy_above_hull_meV_per_atom": 1, "magnetic_order": "none"}, "notes_on_the_results": {"notes": ["At As, a coarser mesh of k-points changes the gradient by 7%.", "By Löwdin's projections, As's p orbital along the axis of Vzz holds 1.32 electrons, and the two across it 1.31 each on average. These counts move charge from anions to cations, so they compare only between sites with like neighbours, and to about 0.03 electron. In our tests an imbalance of under 0.2 electron followed the gradient poorly.", "At La1, La2, Ge, Se1 and Se2, a coarser mesh of k-points may change the gradient by up to a quarter, or by 0.04 × 10²¹ V/m² where it is small."]}, "run_times": {"this_property": ["r²SCAN+rVV10 single point with electric field gradients, 2 runs (16 atoms): 19 s (6×6×6 k-mesh) and 21 s (432 k-points) on 16 vCPUs (AMD EPYC).", "r²SCAN+rVV10 single point (16 atoms, 8×8×8 k-mesh): 44 s on 16 vCPUs (AMD EPYC).", "Together these used 22 vCPU-minutes."]}}